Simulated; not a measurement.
{"formula": "YMoO3", "space_group": "Pnma", "property": "infrared spectrum", "method": {"name": "r²SCAN+U (U = 2.7 eV on Mo), from the harmonic vibrations at Γ and the Born charges, with those charges from Berry phases, and with the electronic permittivity in HSE06", "program": "dft", "known_error": "In our tests of r²SCAN on 200 measured infrared and Raman lines of 41 crystals, half of the frequencies were within 1.6% and nine in ten within 7%, soft ones worst, but no intensity was compared with a measurement; none of those tests was on a magnet."}, "notes": ["By symmetry, the optical modes are 7Ag + 5B1g + 7B2g + 5B3g, seen in Raman spectra alone; 9B1u + 7B2u + 9B3u, seen in infrared spectra alone; and 8Au, seen in neither.", "Only a few kinds of bond are examined in naming a mode's motion, so it may also stretch others.", "The lines are at their harmonic, transverse frequencies. Stability away from Γ wasn't calculated. Intensities are areas, averaged over directions and for a mole of the formula as it's written. A relative one has the largest as 100, and is null where symmetry forbids the line. Brackets give the direction of the field that is absorbed. Only the main shares of the kinetic energy are given.", "The remaining notes are on the crystal's structure and ground state.", "The gap in r²SCAN+U may be too narrow, but a U on Mo or W can also open a gap in a crystal that is really a metal.", "r²SCAN+U can choose the wrong magnetic order, or give one to a crystal that really has none."], "caution": "Some of these results are doubtful; see the notes after them.", "structure": {"cell": {"a": 5.802, "b": 7.851, "c": 5.432}, "sites": [["Y", "4c", 0.0679, 0.25, 0.4791], ["Mo", "4a", 0, 0, 0], ["O", "4c", 0.4348, 0.25, 0.6371], ["O", "8d", 0.1915, 0.5669, 0.6839]], "relaxed_in": "r²SCAN+U (U = 2.7 eV on Mo)", "starting_structure": "a calculated one from the Alexandria database"}, "values": {"infrared_active_lines": 25, "strongest_line_cm-1": 527, "its_intensity_km_per_mol": 854, "total_intensity_km_per_mol": 4354, "highest_polar_longitudinal_frequency_cm-1": 688, "lines": [{"frequency_cm-1": 65, "symmetry": "Au", "relative_intensity": null, "raman_active": false, "kinetic_energy": "Y 39%, O 37%, Mo 24%"}, {"frequency_cm-1": 80, "symmetry": "B1g", "relative_intensity": null, "raman_active": true, "kinetic_energy": "O 63%, Y 37%"}, {"frequency_cm-1": 104, "symmetry": "B3g", "relative_intensity": null, "raman_active": true, "kinetic_energy": "Y 68%, O 32%"}, {"frequency_cm-1": 106, "symmetry": "B2u (∥ b)", "relative_intensity": 17, "raman_active": false, "kinetic_energy": "O 50%, Mo 31%, Y 19%", "motion": "stretches Y–O"}, {"frequency_cm-1": 125, "symmetry": "B3u (∥ a)", "relative_intensity": 3, "raman_active": false, "kinetic_energy": "Y 64%, Mo 26%"}, {"frequency_cm-1": 132, "symmetry": "Ag", "relative_intensity": null, "raman_active": true, "kinetic_energy": "Y 91%"}, {"frequency_cm-1": 132, "symmetry": "B2g", "relative_intensity": null, "raman_active": true, "kinetic_energy": "Y 93%"}, {"frequency_cm-1": 148, "symmetry": "B1u (∥ c)", "relative_intensity": 6, "raman_active": false, "kinetic_energy": "Y 63%, Mo 26%"}, {"frequency_cm-1": 153, "symmetry": "Au", "relative_intensity": null, "raman_active": false, "kinetic_energy": "Y 54%, Mo 34%"}, {"frequency_cm-1": 156, "symmetry": "Ag", "relative_intensity": null, "raman_active": true, "kinetic_energy": "Y 63%, O 37%"}, {"frequency_cm-1": 159, "symmetry": "B2u (∥ b)", "relative_intensity": 10, "raman_active": false, "kinetic_energy": "Mo 61%, Y 28%"}, {"frequency_cm-1": 165, "symmetry": "Au", "relative_intensity": null, "raman_active": false, "kinetic_energy": "Mo 86%"}, {"frequency_cm-1": 170, "symmetry": "B1u (∥ c)", "relative_intensity": 23, "raman_active": false, "kinetic_energy": "Y 50%, Mo 30%, O 20%"}, {"frequency_cm-1": 193, "symmetry": "B3u (∥ a)", "relative_intensity": 14, "raman_active": false, "kinetic_energy": "Y 44%, Mo 40%, O 16%"}, {"frequency_cm-1": 210, "symmetry": "B2g", "relative_intensity": null, "raman_active": true, "kinetic_energy": "Y 91%"}, {"frequency_cm-1": 210, "symmetry": "Au", "relative_intensity": null, "raman_active": false, "kinetic_energy": "O 69%, Mo 29%", "motion": "stretches Y–O"}, {"frequency_cm-1": 214, "symmetry": "B3u (∥ a)", "relative_intensity": 1, "raman_active": false, "kinetic_energy": "Mo 75%, O 20%"}, {"frequency_cm-1": 228, "symmetry": "B1g", "relative_intensity": null, "raman_active": true, "kinetic_energy": "O 53%, Y 47%", "motion": "stretches Y–O"}, {"frequency_cm-1": 244, "symmetry": "B1u (∥ c)", "relative_intensity": 3, "raman_active": false, "kinetic_energy": "Mo 93%"}, {"frequency_cm-1": 255, "symmetry": "B2u (∥ b)", "relative_intensity": 7, "raman_active": false, "kinetic_energy": "Mo 58%, O 39%"}, {"frequency_cm-1": 261, "symmetry": "B3g", "relative_intensity": null, "raman_active": true, "kinetic_energy": "O 69%, Y 31%"}, {"frequency_cm-1": 262, "symmetry": "Ag", "relative_intensity": null, "raman_active": true, "kinetic_energy": "O 63%, Y 37%", "motion": "stretches Y–O"}, {"frequency_cm-1": 268, "symmetry": "B3u (∥ a)", "relative_intensity": 0, "raman_active": false, "kinetic_energy": "O 59%, Mo 21%, Y 20%", "motion": "stretches Y–O"}, {"frequency_cm-1": 268, "symmetry": "B1u (∥ c)", "relative_intensity": 7, "raman_active": false, "kinetic_energy": "O 64%, Mo 30%"}, {"frequency_cm-1": 274, "symmetry": "B2u (∥ b)", "relative_intensity": 0, "raman_active": false, "kinetic_energy": "Mo 78%"}, {"frequency_cm-1": 278, "symmetry": "Au", "relative_intensity": null, "raman_active": false, "kinetic_energy": "Mo 94%"}, {"frequency_cm-1": 302, "symmetry": "B2g", "relative_intensity": null, "raman_active": true, "kinetic_energy": "O 90%", "motion": "stretches Y–O"}, {"frequency_cm-1": 306, "symmetry": "B3u (∥ a)", "relative_intensity": 9, "raman_active": false, "kinetic_energy": "Mo 39%, O 35%, Y 26%"}, {"frequency_cm-1": 312, "symmetry": "B1u (∥ c)", "relative_intensity": 3, "raman_active": false, "kinetic_energy": "Mo 36%, Y 36%, O 28%"}, {"frequency_cm-1": 317, "symmetry": "Ag", "relative_intensity": null, "raman_active": true, "kinetic_energy": "O 95%", "motion": "stretches Y–O"}, {"frequency_cm-1": 349, "symmetry": "B3u (∥ a)", "relative_intensity": 30, "raman_active": false, "kinetic_energy": "O 68%, Mo 30%"}, {"frequency_cm-1": 355, "symmetry": "B2g", "relative_intensity": null, "raman_active": true, "kinetic_energy": "O 97%"}, {"frequency_cm-1": 382, "symmetry": "B1u (∥ c)", "relative_intensity": 7, "raman_active": false, "kinetic_energy": "O 73%, Mo 26%"}, {"frequency_cm-1": 401, "symmetry": "Au", "relative_intensity": null, "raman_active": false, "kinetic_energy": "O 89%", "motion": "stretches Y–O"}, {"frequency_cm-1": 402, "symmetry": "B1g", "relative_intensity": null, "raman_active": true, "kinetic_energy": "O 87%", "motion": "stretches Y–O"}, {"frequency_cm-1": 408, "symmetry": "B2u (∥ b)", "relative_intensity": 49, "raman_active": false, "kinetic_energy": "O 90%", "motion": "stretches Y–O"}, {"frequency_cm-1": 417, "symmetry": "B3g", "relative_intensity": null, "raman_active": true, "kinetic_energy": "O 99%", "motion": "stretches Y–O"}, {"frequency_cm-1": 435, "symmetry": "Ag", "relative_intensity": null, "raman_active": true, "kinetic_energy": "O 97%", "motion": "stretches Y–O"}, {"frequency_cm-1": 445, "symmetry": "Ag", "relative_intensity": null, "raman_active": true, "kinetic_energy": "O 99%", "motion": "stretches Y–O"}, {"frequency_cm-1": 447, "symmetry": "B2g", "relative_intensity": null, "raman_active": true, "kinetic_energy": "O 97%", "motion": "stretches Y–O"}, {"frequency_cm-1": 448, "symmetry": "B1u (∥ c)", "relative_intensity": 65, "raman_active": false, "kinetic_energy": "O 88%", "motion": "stretches Y–O"}, {"frequency_cm-1": 460, "symmetry": "B3u (∥ a)", "relative_intensity": 20, "raman_active": false, "kinetic_energy": "O 93%", "motion": "stretches Y–O"}, {"frequency_cm-1": 487, "symmetry": "Au", "relative_intensity": null, "raman_active": false, "kinetic_energy": "O 87%", "motion": "stretches Mo–O"}, {"frequency_cm-1": 493, "symmetry": "B2u (∥ b)", "relative_intensity": 65, "raman_active": false, "kinetic_energy": "O 90%", "motion": "stretches Mo–O"}, {"frequency_cm-1": 505, "symmetry": "B3u (∥ a)", "relative_intensity": 11, "raman_active": false, "kinetic_energy": "O 88%", "motion": "stretches Mo–O"}, {"frequency_cm-1": 509, "symmetry": "B1u (∥ c)", "relative_intensity": 5, "raman_active": false, "kinetic_energy": "O 96%", "motion": "stretches Y–O and Mo–O"}, {"frequency_cm-1": 511, "symmetry": "B2u (∥ b)", "relative_intensity": 0, "raman_active": false, "kinetic_energy": "O 85%", "motion": "stretches Mo–O"}, {"frequency_cm-1": 511, "symmetry": "B2g", "relative_intensity": null, "raman_active": true, "kinetic_energy": "O 99%", "motion": "stretches Y–O"}, {"frequency_cm-1": 520, "symmetry": "Au", "relative_intensity": null, "raman_active": false, "kinetic_energy": "O 89%", "motion": "stretches Mo–O"}, {"frequency_cm-1": 527, "symmetry": "B3u (∥ a)", "relative_intensity": 100, "raman_active": false, "kinetic_energy": "O 89%", "motion": "stretches Mo–O"}, {"frequency_cm-1": 541, "symmetry": "B1u (∥ c)", "relative_intensity": 56, "raman_active": false, "kinetic_energy": "O 93%", "motion": "stretches Mo–O"}, {"frequency_cm-1": 560, "symmetry": "B3g", "relative_intensity": null, "raman_active": true, "kinetic_energy": "O 100%", "motion": "stretches Mo–O"}, {"frequency_cm-1": 583, "symmetry": "B1g", "relative_intensity": null, "raman_active": true, "kinetic_energy": "O 100%", "motion": "stretches Mo–O"}, {"frequency_cm-1": 591, "symmetry": "Ag", "relative_intensity": null, "raman_active": true, "kinetic_energy": "O 100%", "motion": "stretches Mo–O"}, {"frequency_cm-1": 633, "symmetry": "B1g", "relative_intensity": null, "raman_active": true, "kinetic_energy": "O 97%", "motion": "stretches Mo–O"}, {"frequency_cm-1": 674, "symmetry": "B3g", "relative_intensity": null, "raman_active": true, "kinetic_energy": "O 100%", "motion": "stretches Mo–O"}, {"frequency_cm-1": 676, "symmetry": "B2g", "relative_intensity": null, "raman_active": true, "kinetic_energy": "O 100%", "motion": "stretches Mo–O"}]}, "ground_state": {"method": "r²SCAN+U", "program": "dft", "energy_above_hull_meV_per_atom": 0, "magnetic_order": "antiferromagnetic"}, "notes_on_the_results": {"notes": ["The field's k-mesh was a little too coarse. So HSE06's response is corrected by half of the change that PBEsol+U shows from that mesh to a converged one, since HSE06's electronic permittivity changed by about that share in our tests. Uncorrected, the mean electronic permittivity is 5.21. In our tests HSE06's electronic permittivity was 5% below the measured one in MnO, and 7 to 25% below PBEsol+U's in four oxides.", "The Born charges, as means over directions and each element's atoms, are 4.01 for Y, 3.23 for Mo and −2.41 for O. A line's dipole needn't follow from the mean Born charges, since their principal values run from −3.49 to −1.57 for O.", "The remaining notes are on the crystal's structure and ground state.", "Learned potentials relaxed some other structures of this formula and put them higher, and DFT didn't calculate them, so one may still be lower."]}, "run_times": {"this_property": ["r²SCAN+U finite-difference Γ-point phonons with their ground state (20 atoms, 36 k-points, spin-polarised): 7.9 min on 16 vCPUs (AMD EPYC).", "r²SCAN+U single point with Berry-phase polarisation, 16 runs (20 atoms, 60 k-points, spin-polarised): 39 s to 1.8 min each on 16 vCPUs, summing to 18 min.", "r²SCAN+U single point with Berry-phase polarisation, 2 runs (20 atoms, 60 k-points, spin-polarised): 2.0 to 3.3 min each on 4 vCPUs.", "HSE06 single point (20 atoms, 12 k-points, spin-polarised): 20 s on 16 vCPUs (Intel Xeon).", "HSE06 DFPT permittivity and Born charges with their ground state (20 atoms, 12 k-points, spin-polarised): 14 min on 16 vCPUs (AMD EPYC).", "PBEsol+U single point, 2 runs (20 atoms, spin-polarised): 9 s (36 k-points) and 29 s (160 k-points) on 4 vCPUs.", "PBEsol+U single point with band energies (20 atoms, 160 k-points, bands at 91 k-points, spin-polarised): 3 s on one H100 GPU.", "PBEsol+U single point with band energies (20 atoms, 160 k-points, bands at 56 k-points, spin-polarised): 1.8 min on 4 vCPUs (AMD EPYC 7R43).", "PBEsol+U DFPT permittivity and Born charges with their ground state (20 atoms, 12 k-points, spin-polarised): 84 s on 4 vCPUs (AMD EPYC).", "PBEsol+U DFPT permittivity and Born charges with their ground state (20 atoms, 72 k-points, 288-point k-mesh for the field's response in a reduced basis, spin-polarised): 4.6 min on 16 vCPUs (Intel Xeon).", "Together these used 13 vCPU-hours and 3 s of an H100."]}}